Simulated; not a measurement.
{"formula": "Zn2TiON2", "space_group": "Cmc2_1", "property": "dielectric response", "method": {"name": "r²SCAN perturbation theory, at 0 K", "program": "dft", "known_error": "In our tests against measurements, in r²SCAN, electronic permittivities over 5, in transition metals' compounds, were typically 16% too high (12 crystals), and static ones under 20 in those compounds were 13% off (10, mostly measured at room temperature)."}, "notes": ["The indices and the reflectance, at normal incidence, hold well below the gap and above the vibrations, and the polarisability is by Clausius and Mossotti's relation. A single permittivity is a mean over directions, and the single index and the reflectance follow from the mean electronic permittivity. The principal indices are listed lowest first, and the birefringence is their spread.", "Tensors have x along a and y in the plane of a and b, and a Born tensor is that of the atom at its site's listed position, with a row for each direction of the field.", "The listed frequencies are harmonic, at Γ and transverse, with each degenerate set given once. Stability away from Γ wasn't calculated.", "The static permittivity is for a cell that keeps its shape, so it leaves out any part from a piezoelectric strain.", "The remaining notes are on the crystal's structure and ground state.", "The gap in r²SCAN is typically 20 to 30% too narrow, by our tests."], "caution": "Some of these results are doubtful; see the notes after them.", "values": {"static_permittivity": 12.5, "electronic_permittivity": 5.87, "ionic_permittivity": 6.68, "refractive_index": 2.42, "principal_refractive_indices": [2.318, 2.339, 2.599], "birefringence": 0.282, "reflectance_below_the_gap": 0.173, "electronic_polarisability_Å3_per_formula_unit": 10.7, "static_permittivity_tensor": [[15.2, 0, 0], [0, 11.2, 0], [0, 0, 11.2]], "electronic_permittivity_tensor": [[6.76, 0, 0], [0, 5.47, 0], [0, 0, 5.37]], "born_charges_e": [{"site": "Zn", "mean": 2.06, "tensor": [[2.03, 0.41, -0.26], [0.11, 2.02, 0.15], [-0.03, 0.03, 2.12]]}, {"site": "Ti", "mean": 3.73, "tensor": [[4.73, 0, 0], [0, 3.3, 0.44], [0, -0.11, 3.16]]}, {"site": "O", "mean": -2.55, "tensor": [[-1.5, 0, 0], [0, -2.97, -0.81], [0, -0.38, -3.18]]}, {"site": "N", "mean": -2.65, "tensor": [[-3.65, 0.85, 0.63], [0.59, -2.19, -0.12], [0.3, -0.04, -2.11]]}], "infrared_active_frequencies_cm-1": [107, 141, 142, 149, 168, 188, 190, 235, 244, 262, 323, 357, 448, 470, 470, 481, 517, 533, 533, 556, 559, 576, 698, 785, 801], "permittivity_that_each_adds": [0.16, 0.46, 0.19, 0.22, 0.14, 0.23, 0.18, 0.36, 0.67, 0.03, 0.01, 0.0, 0.05, 0.52, 0.74, 0.63, 0.04, 0.05, 0.02, 0.46, 0.0, 0.54, 0.86, 0.07, 0.05], "other_optical_frequencies_cm-1": [93, 139, 171, 277, 295, 501, 514, 692], "highest_polar_longitudinal_frequency_cm-1": 846}, "structure": {"cell": {"a": 9.656, "b": 5.635, "c": 5.343}, "sites": [["Zn", "8b", 0.1786, 0.1464, 0], ["Ti", "4a", 0, 0.3331, 0.4812], ["O", "4a", 0, 0.3497, 0.8424], ["N", "8b", 0.1566, 0.1797, 0.3675]], "relaxed_in": "r²SCAN", "starting_structure": "a calculated one, made by putting other elements into a structure from the Materials Project or the Crystallography Open Database and relaxing it with the learned potential PET-OMat"}, "ground_state": {"method": "r²SCAN", "program": "dft", "energy_above_hull_meV_per_atom": 18, "magnetic_order": "none"}, "notes_on_the_results": {"notes": ["The k-mesh may be coarse for the vibrations. It wasn't refined further, since a small error in their forces would change the static permittivity by under 4%.", "Of the 6.68 that the ions add to the mean permittivity, 0.86 comes from the vibration at 698 cm⁻¹ (kinetic energy 78% N and 22% Ti), 0.74 from that at 470 cm⁻¹ (57% N, 24% O and 11% Ti) and 0.67 from that at 244 cm⁻¹ (56% Zn and 32% O). The lowest vibration that adds 0.1 or more is at 107 cm⁻¹ (80% Zn), and adds 0.16. The polar vibrations' mean frequency, weighted by what each adds and taken over inverse squares, is 252 cm⁻¹.", "The lowest optical vibration's kinetic energy is 88% Zn, and the highest one's 88% N and 11% Ti."]}, "run_times": {"this_property": ["r²SCAN DFPT Γ-point phonons, permittivity and Born charges with their ground state (12 atoms, 5×5×5 k-mesh, further k-points of its own for the field's response): 55 s on 16 vCPUs (Intel Xeon)."]}}